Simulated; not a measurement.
{"formula": "Rb2LiNp3O12", "space_group": "R-3m", "property": "orbital make-up of the electronic states", "method": {"name": "r²SCAN, with Löwdin's projections of the states", "program": "our DFT code", "known_error": "In our tests on 61 crystals, our DFT code and VASP agreed within 0.05 eV on a centre and 1 point on a share nine times in ten, but another choice of orbitals often changes a share by 10 to 60% of itself, and typically moves a centre by 0.1 eV, or by 0.3 for an early metal's d and 0.7 for a metal's p."}, "notes": ["Our DFT code projects the states on free atoms' orbitals, made orthogonal by Löwdin's method, and our own script averages over energy, so counts and shares are approximate.", "A shell's centre is the mean energy of the middle 80% of its filled states, over all its element's atoms, and its marks are the means around their 10% and 90% points. Its count includes its share of the bonds, so a formally empty shell has one too.", "What a shell has below the lowest energy that is counted, as in the 2s bands of N, O and F, is left out, so its count can be short.", "Energies are from the valence-band top, and states are counted down to −12 eV, or −17 for Rb 4p. A shell may have gaps between its marks, so its centre is a mean and needn't be a level. Weight in a distant band can pull a mark far out, and the centre too.", "In reality the 5f states of Np are much changed by spin–orbit coupling and by correlation, which are left out, so their figures are only a rough guide.", "The shares of the highest filled and the lowest empty state are means over any states that are degenerate with them. Those within 0.3 eV can differ, since a flatter band nearby can outweigh that state.", "The rest of the states lies in shells that aren't named, such as most elements' outer s, or in no orbital, as between the atoms. Most metals' empty p shells aren't projected on, so their neighbours' counts and shares take in part of that weight.", "The d shell of Np is wide enough to take in part of the neighbours' states, so its weight in the filled states can be too high.", "These states are calculated without spin–orbit coupling, which would split Rb 4p.", "The remaining notes are on the crystal's structure and ground state.", "Where empty 5f levels set the gap, that in r²SCAN can be far narrower than a hybrid functional's, and we haven't tested it against measurement.", "With spin–orbit coupling a gap in r²SCAN is usually too narrow, so it needn't be nearer the real one than the gap without."], "values": {"filled_shells": {"Rb 4p": {"electrons_per_atom": 6.0, "centre_eV": -9.56, "lower_mark_eV": -9.7, "upper_mark_eV": -9.5}, "Np 6d": {"electrons_per_atom": 1.7, "centre_eV": -3.53, "lower_mark_eV": -4.4, "upper_mark_eV": -2.3}, "Np 5f": {"electrons_per_atom": 3.5, "centre_eV": -2.22, "lower_mark_eV": -3.3, "upper_mark_eV": -0.5}, "O 2p": {"electrons_per_atom": 4.4, "centre_eV": -2.39, "lower_mark_eV": -4.0, "upper_mark_eV": -0.5}}, "shares_within_0.3_eV_of_the_valence_band_top_percent": {"O 2p": 75, "Np 5f": 16, "the rest": 8}, "shares_within_0.3_eV_of_the_conduction_band_bottom_percent": {"Np 5f": 99, "O 2p": 1}, "shares_of_the_highest_filled_state_percent": {"O 2p": 68, "Np 5f": 23, "the rest": 9}, "shares_of_the_lowest_empty_state_percent": {"Np 5f": 99}}, "structure": {"cell": {"a": 7.872, "c": 17.176}, "sites": [["Rb", "6c", 0, 0, 0.376], ["Li", "3a", 0, 0, 0], ["Np", "9d", 0.5, 0, 0.5], ["O", "18h", 0.1302, 0.8698, 0.1936], ["O", "18h", 0.1279, 0.8721, 0.9341]], "relaxed_in": "r²SCAN", "starting_structure": "a calculated one from the Alexandria database"}, "ground_state": {"method": "r²SCAN", "program": "our DFT code", "energy_above_hull_meV_per_atom": 53, "magnetic_order": "none"}, "notes_on_the_results": {"notes": ["The highest energy at which Rb 4p holds most of the states is −9.48 eV, and the next band begins 4.80 eV above that."]}, "run_times": {"this_property": ["Our DFT code, r²SCAN single point with density of states (18 atoms, 4×4×4 k-mesh, 9×9×9 k-mesh for the density of states): 20 s on 16 vCPUs (Intel Xeon)."]}}